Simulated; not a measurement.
{"formula": "Ti2Pd6Cu", "space_group": "Fmmm", "property": "plasma frequency and Fermi velocity", "method": {"name": "r²SCAN", "program": "The DFT code and BoltzTraP2 26.3.1", "known_error": "In our tests on 28 metals, its plasma frequencies missed the measured ones by 13% in the median and were mostly too high, most of all in the magnets Fe and FeSn, at 1.7 and 2.6 times the measured."}, "notes": ["BoltzTraP2 interpolated the bands from 259 irreducible k-points. The sums over the Fermi surface are at 300 K, without spin–orbit coupling. The plasma frequency is Drude's, unscreened. All electrons are taken to have one mean free path λ, which isn't calculated. Correlations that make electrons heavier are left out."], "structure": {"cell": {"a": 4.099, "b": 10.704, "c": 12.073}, "sites": [["Ti", "8i", 0, 0, 0.3488], ["Pd", "8h", 0, 0.3372, 0], ["Pd", "16m", 0, 0.1509, 0.1705], ["Cu", "4a", 0, 0, 0]], "relaxed_in": "r²SCAN", "starting_structure": "a calculated one from the Alexandria database"}, "values": {"plasma_frequency_eV": 3.06, "rms_fermi_velocity_1e5_m_per_s": 3.16, "resistivity_times_mean_free_path_1e-16_ohm_m2": 19.2, "lowest_plasma_frequency_eV": 2.49, "highest_plasma_frequency_eV": 3.59, "resistivity_times_mean_free_path_along_best_axis_1e-16_ohm_m2": 15.8, "resistivity_times_mean_free_path_along_worst_axis_1e-16_ohm_m2": 31.3}, "ground_state": {"method": "r²SCAN", "program": "dft", "energy_above_hull_meV_per_atom": 80, "magnetic_order": "none"}, "notes_on_the_results": {"notes": ["The plasma frequency is 3.59 eV along a, 3.00 along b and 2.49 along c, with a root mean square of 3.06. On their own k-mesh, these sums have 0.53 states per eV and atom at the Fermi level.", "The resistivity times λ is 15.8 × 10⁻¹⁶ Ω m² along b, 16.5 along a and 31.3 along c, with a harmonic mean of 19.2."]}, "run_times": {"this_property": ["r²SCAN single point with band energies (9 atoms, 375 k-points, bands at 121 k-points): 79 s on 4 vCPUs (Intel Xeon).", "r²SCAN single point with band energies, 2 runs (9 atoms, 375 k-points): 12 s (bands at 259 k-points) and 12 s (bands at 320 k-points) on 16 vCPUs (AMD EPYC).", "BoltzTraP2, band interpolation and Boltzmann transport, 2 runs (9 atoms, 7 bands): 7 s (121 irreducible k-points) and 8 s (259 irreducible k-points) on 4 vCPUs (AMD EPYC).", "Together these used 13 vCPU-minutes."]}}